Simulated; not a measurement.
{"formula": "Gd4PdGa12", "space_group": "Im-3m", "property": "altermagnetism and spin splitting", "method": {"name": "r²SCAN", "program": "The DFT code and BoltzTraP2 26.3.1", "known_error": "Its classing of a given order agreed with a second analysis for all 137 antiferromagnets in our tests, and r²SCAN overstated the largest splitting by 40% in the one metal that we set against photoemission (Yang et al., arXiv:2405.12575)."}, "notes": ["These values belong to the calculated collinear order, which may well not be the real one, and another order would have others.", "The remaining notes are on the crystal's structure and ground state.", "r²SCAN can choose the wrong magnetic order in a metal."], "structure": {"cell": {"a": 8.617}, "sites": [["Gd", "8c", 0.25, 0.25, 0.25], ["Pd", "2a", 0, 0, 0], ["Ga", "12d", 0.25, 0, 0.5], ["Ga", "12e", 0.2977, 0, 0]], "relaxed_in": "r²SCAN", "starting_structure": "a calculated one from the Materials Project"}, "values": {"is_altermagnet": true, "largest_spin_moment_within_a_sphere_μB": 7.11, "wave_type": "d", "mean_splitting_in_the_top_1_eV_of_filled_states_eV": 0.071, "mean_splitting_in_the_bottom_1_eV_of_empty_states_eV": 0.08, "largest_splitting_in_those_filled_states_eV": 0.425, "largest_spin_polarisation_of_a_current_percent": 6, "is_clearly_below_other_sorts_of_order": false, "best_other_order_less_best_altermagnet_meV_per_magnetic_atom": 2.0}, "ground_state": {"method": "r²SCAN", "program": "dft", "energy_above_hull_meV_per_atom": 0, "magnetic_order": "antiferromagnetic"}, "notes_on_the_results": {"notes": ["In the calculated order, spins are opposed in 2/3 of the Gd–Gd pairs at 4.31 Å and in 2/3 at 6.09 Å. The real crystal's pattern can be another.", "It is an altermagnet, of d-wave type. No translation or inversion takes one spin's atoms to the other's, but a fourfold rotation does. So the two spins' bands are split, with a sign that changes across two surfaces through Γ. Of the orders that were searched, the best that isn't an altermagnet lies within 4 meV per Gd of it, which is too close to rank. That compares the best order of each sort on the structure and k-points of the search's rougher runs, and so leaves out what each gains by relaxing. An order that alternates from cell to cell is no altermagnet. For each of the 3 distinct ways to double the cell, the one that is most like this order was also run, with no atom moved from this order's own relaxed structure. The lowest of those, which alternates across the (100) planes, lies 5.2 meV per Gd higher. The energy that is given for the best other order counts the lowest of the doubled cells too.", "The splittings leave out spin–orbit coupling, and are between each band and the same band of the other spin at its k-point. A mean splitting is over a mesh of 251 k-points that is skewed to keep off the planes where symmetry allows no splitting. The largest splitting found in the top 1 eV of the filled states is 0.42 eV, between −0.26 and +0.16 eV from the Fermi level, at a point near k = (0.47, 0.43, 0.11). Bands are paired in order of energy, which understates a splitting where they cross. By BoltzTraP2, at 300 K and with one relaxation time for both spins, a current is polarised by up to 6%, one way along [0 1 1] and the other way along [0 1 −1]. Here k is in the reciprocal axes of the conventional cell."]}, "run_times": {"this_property": ["r²SCAN single point with band energies (17 atoms, 7×7×7 k-mesh, bands at 125 k-points, spin-polarised): 85 s on 16 vCPUs (Intel Xeon).", "BoltzTraP2, band interpolation and Boltzmann transport for one spin (17 atoms, 6 bands, 125 irreducible k-points): 2 s on 16 vCPUs (AMD EPYC).", "r²SCAN single point, 4 runs (spin-polarised): from 33 s (17 atoms, 6×6×6 k-mesh) to 2.4 min (34 atoms, 108 k-points) on 16 vCPUs (Intel Xeon), summing to 5.5 min.", "Together these used 1.9 vCPU-hours."]}}